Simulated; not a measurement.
{"formula": "FrAu3S2", "space_group": "P-3m1", "property": "electric field gradients and quadrupole couplings", "method": {"name": "r²SCAN+rVV10", "program": "dft", "known_error": "These runs use's own PAW data, which differ from the ground state's."}, "notes": ["The gradients are for atoms at rest. Vzz is the tensor's principal value of largest size. A coupling is the size of eQVzz/h, for the isotope's tabulated quadrupole moment Q (Stone, IAEA, INDC(NDS)-0833, 2021).", "Spin–orbit coupling is left out, which can move the gradients at and beside Au. In our tests it moved some heavy elements' by next to nothing, and Bi's in Bi₂Se₃ by over half.", "We haven't compared a gradient at Fr with measurement, so the known error doesn't cover it.", "The remaining notes are on the crystal's structure and ground state.", "Nearly all the compounds of Fr from which the hull is built are copies of like elements' compounds, so a missing competing phase is likelier than usual.", "The gap in r²SCAN+rVV10 is typically 20 to 30% too narrow, by our tests.", "With spin–orbit coupling a gap in r²SCAN+rVV10 is usually too narrow, so it needn't be nearer the real one than the gap without."], "structure": {"cell": {"a": 6.307, "c": 4.964}, "sites": [["Fr", "1a", 0, 0, 0], ["Au", "3f", 0.5, 0, 0.5], ["S", "2d", "1/3", "2/3", 0.2083]], "relaxed_in": "r²SCAN+rVV10", "starting_structure": "a guess, made by putting other elements into another crystal's structure, with its cell estimated from like compounds, by learned potentials and a fit to DFT's volumes"}, "values": {"sites": {"Fr": {"Vzz_1e21_V_per_m2": 12.2, "asymmetry": 0.0}, "Au": {"Vzz_1e21_V_per_m2": -48.5, "asymmetry": 0.14, "Vzz_axis": "towards a neighbouring S", "isotope": "197Au", "quadrupole_coupling_size_MHz": 642, "highest_NQR_line_MHz": 322}, "S": {"Vzz_1e21_V_per_m2": -0.79, "asymmetry": 0.0, "isotope": "33S", "quadrupole_coupling_size_MHz": 1.33, "highest_NQR_line_MHz": 0.663}}}, "ground_state": {"method": "r²SCAN+rVV10", "program": "dft", "energy_above_hull_meV_per_atom": 0, "magnetic_order": "none"}, "notes_on_the_results": {"notes": ["Among the atoms of Au, Vzz lies along 3 different directions.", "By Löwdin's projections in the DFT code, Au's d orbitals hold 9.70 electrons, and dxy + dx²−y² − (dxz + dyz)/2 − dz² is +0.24, with z along the axis of Vzz. These counts move charge from anions to cations, so they compare only between sites with like neighbours, and to about 0.03 electron. A positive imbalance makes Vzz more positive, but uneven p orbitals, which aren't counted, often outweigh it.", "The gradient at Au is less sure than the known error says. Those of linear gold(I) were 11 to 38% too small, and those of square-planar gold(III) up to 1.9 mm/s off, most of all where the measured one is near zero."]}, "run_times": {"this_property": ["r²SCAN+rVV10 single point with electric field gradients (6 atoms, 252 k-points): 9 s on 4 vCPUs (Intel Xeon).", "r²SCAN+rVV10 single point (6 atoms, 252 k-points): 22 s on 4 vCPUs (Intel Xeon).", "Together these used 2.1 vCPU-minutes."]}}